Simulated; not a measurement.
{"formula": "C16H16Au2Cl4CuN10", "space_group": "C2/m", "property": "refractive index and optical absorption", "method": {"name": "r²SCAN+rVV10 by independent particles, moved to HSE06's gap, without excitons, local fields, phonons or spin–orbit coupling", "program": "dft", "known_error": "We have no test on magnets, and in our tests on 54 other crystals with direct gaps over 1.2 eV, it missed the refractive index measured below the gap by 3% on average."}, "notes": ["The onsets share the error of HSE06's gap. In our tests on 44 magnetic insulators of 3d metals, HSE06 missed the measured gap, mostly an edge of absorption, by 0.7 eV on average, and was usually too wide.", "The remaining notes are on the crystal's structure and ground state.", "Without a U, the gap in r²SCAN+rVV10 of a compound with moments on an open d shell can be several times too narrow.", "r²SCAN+rVV10 can choose the wrong magnetic order, or give one to a crystal that really has none."], "caution": "Some of these results are doubtful; see the notes after them.", "structure": {"cell": {"a": 18.907, "b": 6.727, "c": 13.49, "beta": 131.52}, "sites": [["Cu", "2a", 0, 0, 0], ["Au", "4i", 0.3, 0, 0.4861], ["C", "4i", 0.0144, 0, 0.6609], ["C", "4i", 0.1128, 0, 0.7243], ["C", "4i", 0.1745, 0, 0.302], ["C", "4i", 0.1989, 0, 0.0325], ["C", "4i", 0.2959, 0, 0.0904], ["C", "4i", 0.4246, 0, 0.668], ["C", "8j", 0.0809, 0.3972, 0.0711], ["N", "4g", 0, 0.2964, 0], ["N", "4i", 0.1036, 0, 0.1939], ["N", "4i", 0.121, 0, 0.9854], ["N", "4i", 0.1919, 0, 0.7769], ["N", "4i", 0.4973, 0, 0.775], ["H", "4i", 0.0309, 0, 0.4465], ["H", "4i", 0.299, 0, 0.0125], ["H", "8j", 0.0011, 0.1319, 0.3092], ["H", "8j", 0.1465, 0.3156, 0.1289], ["H", "8j", 0.1682, 0.3687, 0.8476], ["Cl", "4i", 0.2292, 0, 0.5747], ["Cl", "4i", 0.3746, 0, 0.4038]], "relaxed_in": "r²SCAN+rVV10", "starting_structure": "a measured one from the Crystallography Open Database"}, "values": {"refractive_index_at_long_wavelengths": 1.7, "electronic_permittivity": 2.87, "refractive_index_at_589_nm": 1.72, "refractive_index_at_589_nm_by_polarisation": {"along b": 1.6, "at 13° from c": 1.71, "at 28° from a": 1.85}, "birefringence_at_long_wavelengths": 0.243, "birefringence_at_589_nm": 0.256, "abbe_number": 36, "onset_of_direct_absorption_at_1_per_μm_eV": 4.02, "onset_above_band_gap_eV": 0.02, "onset_of_direct_absorption_at_10_per_μm_eV": 5.66, "direct_absorption_at_589_nm_per_μm": 0, "efficiency_of_an_ideal_solar_cell_0.5_μm_thick_by_direct_absorption_percent": 0.0}, "ground_state": {"method": "r²SCAN+rVV10", "program": "dft", "energy_above_hull_meV_per_atom": 392, "magnetic_order": "antiferromagnetic"}, "notes_on_the_results": {"notes": ["Every transition is moved up by 2.10 eV, which makes the least direct gap 4.01 eV, as in HSE06. That is also its band gap, to within 0.02 eV.", "The transition across r²SCAN+rVV10's least direct gap is forbidden or nearly so: its Kane energy 2|p|²/m is under 0.01 eV. The first transition at that point whose mean Kane energy is 1 eV or more lies 2.29 eV higher.", "Some polarisation reaches 1 per μm at 4.01 eV, but from 4.19 to 4.52 eV none does, and only at 5.16 eV do they all. The first polarisation lies along b and the last along b, 0° apart. In between, the strongest absorption falls back to 0.00 per μm, at 4.33 eV.", "Up to 11 eV, the mean ε₂, smoothed, has 6 peaks, of which the lowest in energy and the most prominent are 0.28 at 4.7 eV, 2.8 at 6.4 eV, 3.9 at 7.2 eV and 4.9 at 10.4 eV.", "The shift exceeds the gap that it corrects, so the strength of the absorption near the edge is uncertain. Where that absorption is strong, the index is uncertain too, even at long wavelengths. In a magnet one shift for all transitions is crude, and those within an ion's own shell, which colour many such crystals, are missing. Local fields would lower the index and the absorption most for light polarised perpendicular to its chains. If p, d or f levels of Au form a band edge, spin–orbit coupling mixes them, which can brighten a weak or forbidden transition, though not one that parity forbids, and can shrink the spread between polarisations.", "A weaker band lies below the main absorption, and the onset at 1 per μm may be either's."]}, "run_times": {"this_property": ["HSE06 single point with band energies (98 atoms, 6 k-points, bands at 2 k-points, spin-polarised): 2.2 min on 32 vCPUs (AMD EPYC).", "r²SCAN+rVV10 single point with independent-particle optics (98 atoms, 36 k-points, 279 empty bands, spin-polarised): 91 min on 32 vCPUs (AMD EPYC).", "r²SCAN+rVV10 single point with independent-particle optics (98 atoms, 36 k-points, 1 k-point for the optics, 135 empty bands, spin-polarised): 9.5 min on 16 vCPUs (Intel Xeon).", "Together these used 52 vCPU-hours."]}}